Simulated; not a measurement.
{"formula": "WSe2", "space_group": "P6_3mc", "property": "refractive index and optical absorption", "method": {"name": "r²SCAN with spin–orbit coupling, by independent particles, with the shift that would give HSE06's gap without the coupling, and without excitons, local fields or phonons", "program": "dft", "known_error": "In our tests it missed 15 measured gaps of compounds of Tl, Pb or Bi by 0.4 eV on average, mostly too low, and eight refractive indices were 4% too high."}, "notes": ["Each transition is smeared by 0.1 eV, which limits how well an onset is placed.", "Local fields would lower the index and the absorption most for light polarised perpendicular to its layers. In our tests on four layered semiconductors, that index less the one within the layers was 0.2 to 0.6 too high, so a large birefringence may be half the real one, and a small one many times too small or of the wrong sign.", "The onsets share the error of HSE06's gap. In our tests on 150 semiconductors to which it gave 1 to 4 eV, HSE06 missed the measured gap by 0.3 eV on average, and was up to about 1 eV too narrow in ionic ones.", "The remaining notes are on the crystal's structure and ground state.", "The gap in r²SCAN+rVV10 is typically 20 to 30% too narrow, by our tests."], "caution": "Some of these results are doubtful; see the notes after them.", "values": {"refractive_index_at_long_wavelengths": 3.43, "electronic_permittivity": 11.8, "refractive_index_at_589_nm": 4.06, "refractive_index_at_589_nm_by_polarisation": {"across c": 4.44, "along c": 3.2}, "birefringence_at_long_wavelengths": 0.703, "birefringence_at_589_nm": 1.233, "abbe_number": null, "onset_of_direct_absorption_at_1_per_μm_eV": 1.7, "onset_above_band_gap_eV": 0.22, "onset_of_direct_absorption_at_10_per_μm_eV": 2.22, "direct_absorption_at_589_nm_per_μm": 6.8, "efficiency_of_an_ideal_solar_cell_0.5_μm_thick_by_direct_absorption_percent": 24.2}, "measured": ["Measured on WSe2 (P63/mmc): refractive index 4.5 (at 589 nm, only one index listed).", "Measured on WSe2 (P63/mmc): refractive index 3.99 (at 1550 nm, in the basal plane, spectroscopic ellipsometry).", "Measured on WSe2 (P63/mmc): refractive index 4.5.", "Measured on WSe2 (layered, uniaxial, P63/mmc): size of the birefringence 1.34 (at 1550 nm, optically negative, spectroscopic ellipsometry)."], "structure": {"cell": {"a": 3.303, "c": 26.5}, "sites": [["W", "2b", "1/3", "2/3", 0], ["W", "2b", "1/3", "2/3", 0.2517], ["Se", "2a", 0, 0, 0.0628], ["Se", "2a", 0, 0, 0.4372], ["Se", "2b", "1/3", "2/3", 0.6889], ["Se", "2b", "1/3", "2/3", 0.8145]], "relaxed_in": "r²SCAN+rVV10", "starting_structure": "a calculated one from the Open Quantum Materials Database"}, "ground_state": {"method": "r²SCAN+rVV10", "program": "dft", "energy_above_hull_meV_per_atom": 5, "magnetic_order": "none"}, "notes_on_the_results": {"notes": ["Every transition is moved up by 0.33 eV, which without the coupling would make the least direct gap 1.98 eV, as in HSE06. The coupling narrows r²SCAN's least direct gap by 0.29 eV, to 1.36 eV, which the shift makes 1.70 eV. It narrows r²SCAN's band gap by 0.09 eV, and the same change turns the 1.57 eV in HSE06 into 1.48 eV.", "Some polarisation reaches 1 per μm at 1.70 eV, and at 2.54 eV all of them do, a spread of 0.84 eV. By axis, it is first reached at 1.70 eV across c and 2.54 eV along c.", "Up to 9 eV, the mean ε₂, smoothed, has peaks of 15 at 3.2 eV and 13 at 5.6 eV.", "Light of 589 nm lies above the direct gap, so the index there is the real part of a complex one, which we haven't tested and which can change fast with the wavelength. The mean index rises by 0.2384 from 656 to 486 nm, for an Abbe number of 12.9, which doesn't count, since the crystal absorbs at or near those wavelengths.", "Sunlight (AM1.5G) offers 29.6 mA/cm² above the band gap of 1.48 eV, of which a film 500 nm thick on a mirror, with no reflection at its front, absorbs 22.3 by direct transitions. With only the radiative loss of a perfect absorber with that gap, a film's efficiency would be 24.2%.", "Without the coupling, by the same functional and shift, absorption would reach 1 per μm at 1.98 eV, which is 0.41 eV above its band gap of 1.57 eV; the spread between polarisations would be 0.76 eV; at 589 nm the absorption would be 13 per μm and the index 4.21; a film's efficiency would be 17.3%.", "The remaining notes are on the crystal's structure and ground state.", "The crystal lies 5 meV per atom above another structure of this formula, a measured one (COD 9012193) in space group P6_3/mmc."]}, "run_times": {"this_property": ["r²SCAN single point, 2 runs (12 atoms): 11 s (49 k-points) and 26 s (242 k-points) on 4 vCPUs (AMD EPYC).", "r²SCAN single point with band energies, 2 runs (12 atoms, 49 k-points): 17 s (bands at 18 k-points) and 21 s (bands at 47 k-points) on 4 vCPUs (AMD EPYC).", "HSE06 single point with band energies (12 atoms, 64 k-points, bands at 4 k-points): 44 s on 16 vCPUs (AMD EPYC).", "r²SCAN+SOC single point with band energies (12 atoms, 49 k-points, with a search for the band edges over many further k-points): 17 s on 16 vCPUs (AMD EPYC).", "r²SCAN+SOC single point with independent-particle optics (12 atoms, 64 k-points, 8,000-point k-mesh for the optics, 136 empty bands): 55 min on 32 vCPUs (AMD EPYC).", "r²SCAN single point with independent-particle optics (12 atoms, 64 k-points, 8,000-point k-mesh for the optics, 68 empty bands): 7.0 min on 16 vCPUs (AMD EPYC).", "r²SCAN single point with independent-particle optics (12 atoms, 162 k-points, 68 empty bands): 14 min on 4 vCPUs (AMD EPYC).", "Together these used 33 vCPU-hours."]}}